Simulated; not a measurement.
{"formula": "Mo2Mn5SiB2", "space_group": "P4/mbm", "property": "electric field gradients and quadrupole couplings", "method": {"name": "r²SCAN", "program": "dft", "known_error": "In our tests on 74 crystals, none a known magnet or with a U, 83 quadrupole couplings lay typically 10% from the measured ones, but small ones can be far off, and in four salts with nearly degenerate d orbitals Fe's Mössbauer splittings were mostly 1.6 to 3 times too large."}, "notes": ["The gradients are for atoms at rest. Vzz is the tensor's principal value of largest size. A coupling is the size of eQVzz/h, for the isotope's tabulated quadrupole moment Q (Stone, IAEA, INDC(NDS)-0833, 2021). A site's number counts its element's sites in the structure's order.", "The gradients are those of the magnetic state, whose order, uneven filling of the orbitals or slight distortion can give a site a gradient or an asymmetry that the structure's symmetry forbids. Where it makes a site's atoms differ, the largest is given. An NQR line leaves out the hyperfine field of that order, which would split it.", "The remaining notes are on the crystal's structure and ground state.", "r²SCAN can give a metal moments that are too large, or that the real one lacks, and can choose the wrong order."], "caution": "Some of these results are doubtful; see the notes after them.", "values": {"sites": {"Mo": {"Vzz_1e21_V_per_m2": 7.85, "asymmetry": 0.03, "isotope": "95Mo", "quadrupole_coupling_size_MHz": 4.18, "highest_NQR_line_MHz": 1.25}, "Mn1": {"Vzz_1e21_V_per_m2": 3.86, "asymmetry": 0.54, "isotope": "55Mn", "quadrupole_coupling_size_MHz": 30.8, "highest_NQR_line_MHz": 8.79}, "Mn2": {"Vzz_1e21_V_per_m2": 2.21, "asymmetry": 0.88, "isotope": "55Mn", "quadrupole_coupling_size_MHz": 17.6, "highest_NQR_line_MHz": 4.76}, "Si": {"Vzz_1e21_V_per_m2": 0.34, "asymmetry": 0.0}, "B": {"Vzz_1e21_V_per_m2": -0.43, "asymmetry": 0.32, "Vzz_axis": "along c", "isotope": "11B", "quadrupole_coupling_size_MHz": 0.419, "highest_NQR_line_MHz": 0.213}}}, "structure": {"cell": {"a": 8.475, "c": 3.142}, "sites": [["Mo", "4g", 0.1716, 0.6716, 0], ["Mn", "2c", 0, 0.5, 0.5], ["Mn", "8j", 0.0641, 0.2154, 0.5], ["Si", "2a", 0, 0, 0], ["B", "4g", 0.3787, 0.8787, 0]], "relaxed_in": "r²SCAN", "starting_structure": "a calculated one from the Alexandria database"}, "ground_state": {"method": "r²SCAN", "program": "dft", "energy_above_hull_meV_per_atom": 177, "magnetic_order": "antiferromagnetic", "kind_of_order_is_decided_in_this_method": false}, "notes_on_the_results": {"notes": ["By Löwdin's projections, B's p orbital along the axis of Vzz holds 0.97 electrons, and the two across it 0.95 each on average. These counts move charge from anions to cations, so they compare only between sites with like neighbours, and to about 0.03 electron. In our tests an imbalance of under 0.2 electron followed the gradient poorly.", "At Mo, Mn1, Mn2 and Si, a coarser mesh of k-points may change the gradient by up to a quarter, or by 0.04 × 10²¹ V/m² where it is small.", "Where the asymmetry is near 1, Vzz's sign and axis say little.", "The remaining notes are on the crystal's structure and ground state.", "The magnetic order is undecided, since the lowest states are too close to rank with confidence."]}, "run_times": {"this_property": ["r²SCAN single point with electric field gradients, 2 runs (20 atoms, spin-polarised): 90 s (832 k-points) and 2.1 min (400 k-points) on 16 vCPUs.", "r²SCAN single point (20 atoms, 400 k-points, spin-polarised): 1.8 min on 16 vCPUs (Intel Xeon).", "Together these used 85 vCPU-minutes."]}}